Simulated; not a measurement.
{"formula": "BaHgCr2O8", "space_group": "R-3", "property": "relaxed structure and formation energy", "method": {"name": "r²SCAN", "program": "dft", "known_error": "On oxides and halides in our tests, it missed measured formation enthalpies by 0.07 eV per atom and volumes by 1% on average. Its competing phases and elements may have used any of our builds. Put on one zero, their energies agreed within 0.13 meV per atom in nine of ten, but about one magnetic run in fifty ended in another state."}, "notes": ["A learned potential took the relaxation's first steps, and DFT finished it. No distortion of lower symmetry was looked for, except any that an order of spins or orbitals brings, so the crystal may be unstable against one.", "The values with spin–orbit coupling rest on a further run, with no atom moved. All the others leave it out.", "The hull is built from a list of measured and predicted phases of these elements, in the same method. Most of those were relaxed by a learned potential and then loosely by DFT, which in a few left the potential's cell as it was.", "In our tests the cohesive energies of 22 transition metals missed by 0.4 eV per atom on average, and a compound carries its elements' errors in proportion.", "A label such as O1 counts that element's sites, in the structure's order.", "Our list of phases has no other structure of this formula, so none was compared.", "The gap in r²SCAN is typically 20 to 30% too narrow, by our tests."], "structure": {"cell": {"a": 5.201, "c": 22.21}, "sites": [["Ba", "3a", 0, 0, 0], ["Hg", "3b", 0, 0, 0.5], ["Cr", "6c", 0, 0, 0.2502], ["O", "6c", 0, 0, 0.3238], ["O", "18f", 0.0193, 0.3115, 0.7717]], "relaxed_in": "r²SCAN", "before_relaxation": {"source": "a calculated one from the Alexandria database", "space_group": "R-3", "cell": {"a": 5.295, "c": 22.754}, "sites": [["Ba", "3a", 0, 0, 0], ["Hg", "3b", 0, 0, 0.5], ["Cr", "6c", 0, 0, 0.2502], ["O", "6c", 0, 0, 0.3232], ["O", "18f", 0.015, 0.309, 0.7713]]}}, "values": {"formation_energy_eV_per_atom": -1.927, "energy_above_hull_meV_per_atom": 27, "cohesive_energy_eV_per_atom": 4.61, "band_gap_eV": 2.46, "gap_is_direct": false, "least_direct_gap_eV": 2.52, "density_g_per_cm3": 5.46, "volume_Å3_per_atom": 14.45, "magnetic_order": "none", "formation_energy_with_spin_orbit_eV_per_atom": -1.924, "band_gap_with_spin_orbit_eV": 2.41, "least_direct_gap_with_spin_orbit_eV": 2.48, "dimensions_of_bonding": 3, "is_polar": false, "nearest_neighbours_Å": {"Cr–O": 1.63, "Hg–O": 2.34, "Ba–O": 2.92}, "neighbours": {"Ba": "12 O (6 at 2.92 and 6 at 3.01 Å) [BaO₁₂ cuboctahedron]", "Hg": "6 O at 2.34 Å [HgO₆ octahedron]", "Cr": "4 O (1 at 1.63 and 3 at 1.65 Å) [CrO₄ tetrahedron]", "O1": "1 Cr at 1.63 Å and 3 Ba at 3.01 Å", "O2": "1 Cr at 1.65 Å, 1 Hg at 2.34 Å (Cr–O–Hg 124°) and 1 Ba at 2.92 Å"}, "shortest_distances_of_other_pairs_Å": {"Ba–Cr": 3.53, "Hg–Cr": 3.53}, "lowest_mixture_of_other_formulas": [{"formula": "BaCrO4", "space_group": "Pnma", "share_of_atoms": 0.5, "formation_energy_eV_per_atom": -2.583, "structure_is_from": "the Materials Project"}, {"formula": "HgCrO4", "space_group": "P2_1/c", "share_of_atoms": 0.5, "formation_energy_eV_per_atom": -1.325, "structure_is_from": "the Materials Project"}], "energy_above_that_mixture_meV_per_atom": 27}, "notes_on_the_results": {"notes": ["Through its 12 O, Ba shares edges with 6 Ba and 6 Cr, and corners with 6 Hg. Through its 6 O, Hg shares corners with 6 Ba and 6 Cr. Through its 4 O, Cr shares edges with 3 Ba, and corners with 3 Hg.", "The formation energy is relative to bcc Ba, solid Hg, antiferromagnetic bcc Cr and O₂ molecules.", "No moments survive from a start with parallel spins.", "The band gap is indirect, from the zone-boundary point k = (0.5, 0, 0.5) to a point near k = (0.64, −0.34, 0.94). The least direct gap lies at a point near k = (0.58, −0.38, 0.93). Here k is in the reciprocal axes of the conventional cell."]}, "run_times": {"relaxation_and_ground_state": ["The learned potential PET-OMat, first guess at the structure, which DFT may not use (12 atoms): 8 s on 4 vCPUs (AMD EPYC).", "r²SCAN single point, 3 runs (12 atoms): from 7 s (32 k-points) to 17 s (49 k-points, spin-polarised) on 4 vCPUs (Intel Xeon), summing to 40 s.", "r²SCAN relaxation (12 atoms, 49 k-points, 6 steps): 21 s on 4 vCPUs (Intel Xeon).", "r²SCAN single point with band energies, 3 runs (12 atoms, 49 k-points): from 5 s (bands at 15 k-points) to 22 s (bands at 60 k-points) on 4 vCPUs, summing to 37 s.", "r²SCAN+SOC single point with band energies (12 atoms, 32 k-points, bands at 13 k-points): 7 s on 16 vCPUs (Intel Xeon).", "Together these used 8.9 vCPU-minutes."]}}